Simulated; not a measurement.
{"reaction": "Bi(tBu)3 → Bi(tBu)2 + tBu", "what": "Loss of tBu from tris(tert-butyl)bismuth as a radical, in the gas", "ligands": {"tBu": "tert-butyl"}, "about": "Each species is calculated as one uncharged molecule in vacuum, in its lowest form found, whatever its form in a real solid, liquid or vapour. Molecules are chosen to fill series, and some have never been made.", "series": ["Loss of tBu from M(tBu)3 as a radical, in the gas", "Loss of X from BiX3 as a radical, in the gas", "Loss of tBu from Bi(tBu)Z2 as a radical, in the gas"], "method": {"program": "The DFT code, in Gaussian basis sets, with all electrons and scalar relativity (X2C).", "structures": "Shapes, conformers and spins were searched with the learned potential OrbMol-v2. The lowest few of each spin were then relaxed in PBE0-D3(BJ), which also gave the harmonic vibrations. That used x2c-TZVPPall on C and H, and the energies' basis on other atoms.", "energies": "Single points on those structures, each with a search for lower electronic states, in x2c-TZVPPall (quadruple zeta from K on) with added diffuse functions, and with no counterpoise correction. Open shells are unrestricted, and so is a singlet where that lowers it. Each species has the spin that is lowest in ωB97M-V, which is the main method. ωB97M(2) is a double hybrid.", "CCSD(T)": "On restricted Hartree–Fock orbitals, in x2c-TZVPPall, plus MP2's change on going to x2c-QZVPPall with added diffuse functions. Hf to Hg instead have cc-pwCVTZ-PP and cc-pwCVQZ-PP, with core potentials. The valence is correlated, with any shells just under it, and the rest is frozen. It isn't extrapolated to a complete basis.", "thermal_terms": "An ideal gas at 1 bar, of rigid rotors with PBE0-D3(BJ)'s unscaled harmonic vibrations. The entropy of modes under about 100 cm⁻¹ is damped by Grimme's formula. Only one conformer counts, so entropies and free energies of floppy molecules are rough. All the methods share these terms, and the spin–orbit shift.", "charges_and_bond_orders": "Intrinsic charges and spin populations come from the DFT code's own form of intrinsic atomic orbitals, and bond orders are Wiberg–Mayer indices in similar orbitals.", "spin_orbit_coupling": "Its shift is that of self-consistent two-component PBE0, in a triple-zeta basis with spin–orbit core potentials on heavy atoms. A light degenerate radical has its first-order lowering instead, and a free F, Cl or Br atom has its hydride's shift plus that lowering (an atom's from the DFT code's built-in PBE atom)."}, "check_against_measurements": "This reaction counts as unchecked, as the check had too few cases like it. On 36 measured main-group bond enthalpies (nearly all to H, halogens or alkyls, and none of them to Ga or In), ωB97M-V is off by a mean of 10 kJ/mol (3.1%), and passes the marks that were set beforehand.", "check_of_the_search": "Of 139 random reactions that were searched again, with 2.5 times the effort and other random starts, 0 of 263 species and 2 of 32 saddles came out over 4 kJ/mol lower. The largest fall in a barrier was 41 kJ/mol (13%). The reaction enthalpies moved by a mean of 0.1 kJ/mol (0.04%). That leaves out 1 whose repeat hadn't ended.", "products_less_reactants": {"enthalpy_at_298_K_kJ_per_mol": {"ωB97M-V": 166.7, "PBE0-D3(BJ)": 156.3, "r²SCAN-D4": 139.7, "ωB97M(2)": 177.3, "CCSD(T)": 177.9}, "agreement": "The 5 values agree on its sign. They span 38 kJ/mol, or 23% of ωB97M-V's.", "its_parts_kJ_per_mol": {"ωB97M-V electronic energy": 187.4, "spin–orbit shift": -9.7, "PBE0-D3(BJ) zero-point energy": -14.1, "heating to 298 K": 3.1}, "PBE0-D3(BJ)_entropy_at_298_K_J_per_mol_K": 221, "ωB97M-V_Gibbs_energy_at_1_bar_kJ_per_mol": {"298 K": 101, "500 K": 57, "700 K": 13}, "D3(BJ)_dispersion's_part_of_PBE0's_value_kJ_per_mol": 31.7}, "the_broken_bond_in_PBE0-D3(BJ)": {"ligand": "tBu", "distances_Å": {"Bi–C": 2.32}, "bond_order": 0.85, "relaxed_force_constant_N_per_m": 142, "ligand's_intrinsic_charge_e": -0.18, "ligand's_Bader_charge_e": -0.28, "electronic_energy_to_part_the_unrelaxed_fragments_kJ_per_mol": 216, "their_relaxation_afterwards_kJ_per_mol": {"the rest": -4, "the ligand": -35}}, "ceilings_on_the_rate": {"method": "A rough ceiling, as no path was searched: the equilibrium constant, times the rate at which the two products would rejoin if every collision of hard spheres 5 Å across did so, and at most kT/h. A barrier to rejoining, a change of spin or the need to line up makes the real rate lower, perhaps by powers of ten. It's the forward rate alone, in the high-pressure limit, so a small molecule at a reactor's pressure can be far slower, and a surface far faster. The rates aren't checked against measurements, and an error of 10 kJ/mol changes one 8-fold at 300 °C. The methods share their entropies, whose error can be tenfold too, and isn't in the spread.", "200 °C": {"log10_of_the_rate_per_s": {"ωB97M-V": 2.8, "PBE0-D3(BJ)": 4.0, "r²SCAN-D4": 5.8, "ωB97M(2)": 1.7, "CCSD(T)": 1.6}, "spread_across_methods_in_powers_of_ten": 4.2, "in_ωB97M-V": {"set_by": "the products' parting", "ΔH_kJ_per_mol": 165, "log10_of_the_prefactor_of_exp(−ΔH/RT)_per_s": 21.1}}, "300 °C": {"log10_of_the_rate_per_s": {"ωB97M-V": 6.0, "PBE0-D3(BJ)": 6.9, "r²SCAN-D4": 8.5, "ωB97M(2)": 5.0, "CCSD(T)": 5.0}, "spread_across_methods_in_powers_of_ten": 3.5, "in_ωB97M-V": {"set_by": "the products' parting", "ΔH_kJ_per_mol": 164, "log10_of_the_prefactor_of_exp(−ΔH/RT)_per_s": 20.9}}, "400 °C": {"log10_of_the_rate_per_s": {"ωB97M-V": 8.2, "PBE0-D3(BJ)": 9.0, "r²SCAN-D4": 10.3, "ωB97M(2)": 7.4, "CCSD(T)": 7.3}, "spread_across_methods_in_powers_of_ten": 3.0, "in_ωB97M-V": {"set_by": "the products' parting", "ΔH_kJ_per_mol": 162, "log10_of_the_prefactor_of_exp(−ΔH/RT)_per_s": 20.8}}}, "species": [{"species": "Bi(tBu)3", "name": "tris(tert-butyl)bismuth", "formula": "C12H27Bi", "spin": "singlet", "starts_relaxed": {"by the learned potential": 32, "by DFT, until clearly higher": 1}, "in_PBE0-D3(BJ)": {"bonds_to_the_centre": [{"ligand": "tBu", "count": 3, "distances_Å": {"Bi–C": 2.32}, "bond_order": 0.85, "relaxed_force_constant_N_per_m": 142, "ligand's_intrinsic_charge_e": -0.18}], "angles_degrees": {"C–Bi–C": [102]}, "centre's_charge_e": {"intrinsic": 0.56, "Bader": 0.83}, "dipole_moment_D": 0.32, "highest_filled_level_eV": -5.91, "orbital_gap_eV": 5.62, "zero_point_energy_kJ_per_mol": 953.0, "entropy_at_298_K_J_per_mol_K": 574, "strongest_harmonic_infrared_bands_[cm⁻¹,km/mol]": [[1172, 100], [3001, 673], [3079, 119], [3095, 64], [3122, 100]], "atoms_Å": "Bi 0.000 0.000 0.000; C -0.030 -1.735 -2.769; C -0.921 -0.802 -1.973; C -2.218 -1.502 -1.604; C -1.243 0.440 -2.791; H 0.885 -1.245 -3.105; H 0.251 -2.625 -2.207; H -0.562 -2.071 -3.670; H -2.048 -2.433 -1.062; H -2.869 -0.869 -0.996; H -2.773 -1.756 -2.518; H -1.897 1.127 -2.248; H -0.348 0.991 -3.084; H -1.766 0.151 -3.713; C 1.105 -1.665 2.402; C 0.077 -1.912 1.311; C -1.303 -2.010 1.944; C 0.401 -3.192 0.566; H 1.060 -2.475 3.143; H 0.923 -0.729 2.936; H 2.124 -1.641 2.014; H -1.328 -2.849 2.652; H -1.560 -1.106 2.502; H -2.089 -2.183 1.207; H -0.351 -3.435 -0.185; H 1.371 -3.152 0.070; H 0.430 -4.033 1.274; C 2.993 -1.011 -0.830; C 2.228 0.274 -0.584; C 2.256 1.149 -1.826; C 2.847 1.039 0.576; H 4.027 -0.774 -1.116; H 2.562 -1.607 -1.635; H 3.045 -1.637 0.061; H 3.291 1.444 -2.046; H 1.874 0.632 -2.707; H 1.679 2.069 -1.695; H 2.850 0.462 1.502; H 3.891 1.288 0.342; H 2.324 1.979 0.770"}}, {"species": "Bi(tBu)2", "name": "bis(tert-butyl)bismuth", "formula": "C8H18Bi", "spin": "doublet", "⟨S²⟩_in_ωB97M-V": 0.754, "starts_relaxed": {"by the learned potential": 32, "by DFT, until clearly higher": 1}, "in_PBE0-D3(BJ)": {"bonds_to_the_centre": [{"ligand": "tBu", "count": 2, "distances_Å": {"Bi–C": 2.31}, "bond_order": 0.87, "relaxed_force_constant_N_per_m": 145, "ligand's_intrinsic_charge_e": -0.18}], "angles_degrees": {"C–Bi–C": [103]}, "centre's_charge_e": {"intrinsic": 0.35, "Bader": 0.55}, "centre's_intrinsic_spin_population": 1.04, "dipole_moment_D": 0.48, "highest_filled_level_eV": -5.33, "orbital_gap_eV": 3.0, "zero_point_energy_kJ_per_mol": 632.8, "entropy_at_298_K_J_per_mol_K": 481, "strongest_harmonic_infrared_bands_[cm⁻¹,km/mol]": [[1171, 73], [1392, 42], [2999, 397], [3080, 105], [3126, 71]], "atoms_Å": "Bi 0.000 0.000 0.000; C 1.647 -1.923 1.737; C 0.668 -2.131 0.592; C 1.358 -2.844 -0.554; C -0.534 -2.923 1.078; H 1.190 -1.394 2.578; H 2.529 -1.359 1.425; H 1.994 -2.895 2.113; H 0.682 -3.039 -1.388; H 2.211 -2.279 -0.936; H 1.737 -3.817 -0.212; H -0.209 -3.911 1.433; H -1.037 -2.428 1.912; H -1.270 -3.085 0.290; C -1.913 -1.532 -2.061; C -0.986 -0.332 -2.062; C 0.090 -0.483 -3.123; C -1.784 0.938 -2.314; H -2.680 -1.458 -1.287; H -1.376 -2.470 -1.915; H -2.430 -1.603 -3.028; H 0.762 0.378 -3.147; H -0.375 -0.562 -4.116; H 0.696 -1.378 -2.976; H -2.264 0.889 -3.300; H -1.152 1.829 -2.304; H -2.575 1.078 -1.572"}}, {"species": "tBu", "name": "tert-butyl radical", "formula": "C4H9", "smiles": "C[C](C)C", "spin": "doublet", "⟨S²⟩_in_ωB97M-V": 0.754}], "run_times": ["search over shapes, conformers and spins, with the learned potential OrbMol-v2, 3 runs (13 to 40 atoms): 9 to 384 s each on 4 vCPUs (AMD EPYC).", "PBE0-D3(BJ) relaxations and vibrations, in the DFT code, 2 runs (27 to 40 atoms): 399 to 499 s each on 16 vCPUs (AMD EPYC).", "single points in four functionals, with PBE0's charges and bond orders, in the DFT code, 2 runs (27 to 40 atoms): 294 to 303 s each on 16 vCPUs (AMD EPYC).", "PBE0-D3(BJ) relaxations and vibrations, in the DFT code (13 atoms): 42 s on 4 vCPUs (AMD EPYC).", "single points in four functionals, with PBE0's charges and bond orders, in the DFT code (13 atoms): 39 s on 4 vCPUs (AMD EPYC).", "PBE0 single points without and with spin–orbit coupling, in the DFT code (40 atoms): 32 s on 16 vCPUs (AMD EPYC).", "CCSD(T) in a triple-zeta basis, and MP2 in a quadruple-zeta one, in the DFT code, 2 runs (27 to 40 atoms): 91 to 111 s each on one H200.", "PBE0 single points without and with spin–orbit coupling, in the DFT code (27 atoms): 169 s on 8 vCPUs (AMD EPYC).", "PBE0 single points without and with spin–orbit coupling, in the DFT code (13 atoms): 26 s on 4 vCPUs (AMD EPYC).", "CCSD(T) in a triple-zeta basis, and MP2 in a quadruple-zeta one, in the DFT code (13 atoms): 83 s on 8 vCPUs (AMD EPYC).", "PBE0-D3(BJ) single points of the two unrelaxed fragments, in the DFT code (27 atoms): 26 s on 16 vCPUs (AMD EPYC)."]}